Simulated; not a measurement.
{"formula": "Cs3TcN3", "space_group": "C2/m", "property": "refractive index and optical absorption", "method": {"name": "r²SCAN+rVV10 by independent particles, moved to HSE06's gap, without excitons, local fields, phonons or spin–orbit coupling", "program": "dft", "known_error": "In our tests on 54 crystals with direct gaps over 1.2 eV, it missed the refractive index measured below the gap by 3% on average, while Abbe numbers were about a quarter too high, and absorption near the edge was often only half the measured."}, "notes": ["The onsets share the error of HSE06's gap. In our tests on 150 semiconductors to which it gave 1 to 4 eV, HSE06 missed the measured gap by 0.3 eV on average, and was up to about 1 eV too narrow in ionic ones.", "Coordinates of k are in the reciprocal axes of the conventional cell."], "caution": "Some of these results are doubtful; see the notes after them.", "values": {"refractive_index_at_long_wavelengths": 2.28, "electronic_permittivity": 5.21, "refractive_index_at_589_nm": 2.53, "refractive_index_at_589_nm_by_polarisation": {"at 25° from c": 2.2, "along b": 2.51, "at 40° from a": 2.84}, "birefringence_at_long_wavelengths": 0.432, "birefringence_at_589_nm": 0.641, "abbe_number": null, "onset_of_direct_absorption_at_1_per_μm_eV": 2.22, "onset_above_band_gap_eV": 0.48, "onset_of_direct_absorption_at_10_per_μm_eV": 2.95, "direct_absorption_at_589_nm_per_μm": 0.34, "efficiency_of_an_ideal_solar_cell_0.5_μm_thick_by_direct_absorption_percent": 14.2}, "structure": {"cell": {"a": 8.061, "b": 12.438, "c": 7.009, "beta": 104.36}, "sites": [["Cs", "4g", 0, 0.1764, 0], ["Cs", "4h", 0, 0.2701, 0.5], ["Cs", "4i", 0.3761, 0, 0.1673], ["Tc", "4i", 0.1551, 0, 0.6321], ["N", "4i", 0.0798, 0, 0.3383], ["N", "8j", 0.2348, 0.3829, 0.2612]], "relaxed_in": "r²SCAN+rVV10", "starting_structure": "a guess, made by putting other elements into another crystal's structure, and relaxing or resizing it with learned potentials"}, "ground_state": {"method": "r²SCAN+rVV10", "program": "dft", "energy_above_hull_meV_per_atom": 0, "magnetic_order": "none"}, "notes_on_the_results": {"notes": ["Every transition is moved up by 0.72 eV, which makes the least direct gap 2.02 eV, as in HSE06. The band gap in HSE06 is 1.75 eV, and without phonons nothing is absorbed between the two.", "The transition across r²SCAN+rVV10's least direct gap, at the zone-boundary point k = (0, 1, 0), is forbidden or nearly so: its Kane energy 2|p|²/m is under 0.01 eV. The first transition at that point whose mean Kane energy is 1 eV or more lies 1.04 eV higher.", "Some polarisation reaches 1 per μm at 2.13 eV, and at 2.30 eV all of them do, a spread of 0.17 eV. The first polarisation lies along b and the last at 27° from c, 90° apart.", "Up to 9 eV, the mean ε₂, smoothed by 0.1 eV, has peaks of 4.0 at 3.3 eV, 4.1 at 3.7 eV, 5.4 at 4.8 eV and 4.8 at 7.0 eV.", "Light of 589 nm lies above the direct gap, so the index there is the real part of a complex one, which we haven't tested and which can change fast with the wavelength. The mean index rises by 0.2175 from 656 to 486 nm, for an Abbe number of 7.1, which doesn't count, since the crystal absorbs at or near those wavelengths.", "Sunlight (AM1.5G) offers 21.1 mA/cm² above the band gap of 1.75 eV, of which a film 500 nm thick on a mirror, with no reflection at its front, absorbs 10.8 by direct transitions. With only the radiative loss of a perfect absorber with that gap, a film's efficiency would be 14.2%.", "The remaining notes are on the crystal's structure and ground state.", "At its size, the gap in r²SCAN+rVV10 is typically 20 to 40% too narrow, by our tests, and can be under half the real one."]}, "run_times": {"this_property": ["HSE06 single point with band energies (14 atoms, 48 k-points, bands at 3 k-points): 46 s on 16 vCPUs (Intel Xeon).", "r²SCAN+rVV10 single point with independent-particle optics (14 atoms, 60 k-points, 130 bands, k·p interpolation between the k-points): 90 s on 4 vCPUs (Intel Xeon).", "r²SCAN+rVV10 single point with independent-particle optics (14 atoms, 60 k-points, 1 k-point for the optics, 31 empty bands): 49 s on 4 vCPUs (Intel Xeon).", "Together these used 22 vCPU-minutes."]}}